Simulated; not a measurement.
{"formula": "MgCd7O8", "space_group": "P3m1", "property": "point defect", "of": {"defect": "N on O's site", "site": ["O", "1b", "1/3", "2/3", 0.8873]}, "method": {"name": "HSE06 supercell at one k-point, with the atoms held where r²SCAN left them after a search in PBEsol, and corrected for its size", "program": "VASP 6.6.1, with our DFT code for the band gap and the permittivities, and pydefect 0.10.1 for the correction"}, "notes": ["Each charge's spin was chosen at a k-point that splits degenerate levels, and in PBEsol unless another came close there, so a higher one may be the true one. Only the nearest neighbours are listed, so longer bonds may be left out.", "The remaining notes are on the crystal's structure and ground state.", "The gap of an oxide of Zn, Cd, In or tetravalent Sn in r²SCAN is often half the real one."], "structure": {"cell": {"a": 7.184, "c": 5.597}, "sites": [["Mg", "1a", 0, 0, 0], ["Cd", "1b", "1/3", "2/3", 0.4919], ["Cd", "3d", 0.5026, 0.4974, 0.9916], ["Cd", "3d", 0.8376, 0.1624, 0.498], ["O", "1a", 0, 0, 0.3512], ["O", "1b", "1/3", "2/3", 0.8873], ["O", "3d", 0.5019, 0.4981, 0.3877], ["O", "3d", 0.8464, 0.1536, 0.8947]], "relaxed_in": "r²SCAN", "starting_structure": "a calculated one, made by putting other elements into a structure from the Materials Project or the Crystallography Open Database and relaxing it with the learned potential PET-OMat"}, "values": {"host_band_gap_eV": 1.46, "stable_charges": [1, 0], "transition_levels": [{"charges": "+1/0", "above_valence_band_eV": 0.5, "below_conduction_band_eV": 0.96}]}, "ground_state": {"method": "r²SCAN", "program": "our DFT code", "energy_above_hull_meV_per_atom": 89, "magnetic_order": "none"}, "notes_on_the_results": {"notes": ["Charges from +1 to −1 were calculated, in a supercell of 96 atoms whose images lie 11.2 Å apart. There, at one mean-value k-point, away from Γ, VASP relaxed twelve defect structures with PBEsol, and then, with r²SCAN, the best at each charge that the defect held. A relaxation stops, often at its first step in the second functional, once it is predicted to gain under 4 meV more in the first or 8 meV in the second, and that gain is counted. One that runs out of steps may have up to 50 meV left. The size correction (after Kumagai and Oba) uses a static permittivity of 9.7 to 11.0 by axis, from our DFT code's perturbation theory with r²SCAN. That functional gives this crystal a direct gap of only 0.51 eV, so the permittivity is a rough one, from a coarse k-mesh that avoids the points of high symmetry. Of three sites it is on the one that is lowest at a charge of −1, by 0.14 and 0.27 eV in PBEsol. Its other charges were started only there, and on another site its levels may differ. Of the four sites that O has, only three were calculated.", "VASP then ran HSE06 on three of the defect's structures and on the perfect cell, with the atoms held. Those are the states that were stable in r²SCAN or might become so, and the hybrid hasn't tested any other charge. The valence-band top is the perfect cell's highest level, moved by r²SCAN's step from its k-point to the true top, and the gap of 1.5 eV is HSE06's by our DFT code.", "As the Fermi level rises through the gap, the defect's charge goes from +1 to 0. (+1/0) lies 0.50 eV above the valence-band top and 0.96 eV below the conduction-band bottom. No negative state was found to be stable in the gap (though the crossing (0/−1) lies only 0.08 eV inside the conduction band).", "Counting from the valence-band top, the study from r²SCAN's energies, in the same gap, has (+1/0) at 0.72 eV.", "At a charge of 0, with one unpaired electron and 69% of the atoms' spin on one N, it has 4 Cd at 2.19 to 2.25 Å, where O had 4 Cd at 2.19 to 2.21 Å. At a charge of +1, with two unpaired electrons and 62% of the atoms' spin on one N, it has 4 Cd at 2.24 to 2.27 Å, where O had 4 Cd at 2.19 to 2.21 Å."], "on_the_method": {"known_error": "Only two deep acceptors' levels were checked, which were 0.06 and 0.13 eV deeper than measured."}}, "run_times": {"this_property": ["Our DFT code, r²SCAN single point (16 atoms, 48 k-points): 10 s on 4 vCPUs (Intel Xeon).", "Our DFT code, HSE06 single point (16 atoms, 80 k-points): 66 s on 16 vCPUs (AMD EPYC).", "Our DFT code, r²SCAN single point with band energies (16 atoms, 96 k-points, bands at 4 k-points): 20 s on 4 vCPUs (AMD EPYC).", "Our DFT code, r²SCAN DFPT permittivity and Born charges with their ground state (16 atoms, 36 k-points): 3.5 min on 16 vCPUs (AMD EPYC).", "Our DFT code, r²SCAN DFPT Γ-point phonons with their ground state (16 atoms, 36 k-points): 27 min on 16 vCPUs (AMD EPYC).", "pydefect, finite-size charge corrections, 14 runs: 2 to 3 s each on 4 vCPUs, summing to 31 s.", "Its runs, timed or not, include those on the perfect crystal, and the semilocal search for the defect's structures."]}}